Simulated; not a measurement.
{"formula": "K3MnCrO8", "space_group": "R3m", "property": "second-order optical susceptibility", "method": {"name": "r²SCAN perturbation theory to third order, for the electrons at low frequency with the ions held", "program": "The DFT code, with our own scripts for the figures over directions", "known_error": "In our tests on CdTe, ZnGeP₂, GaAs and ZnO, whose gaps in r²SCAN are under 1.5 eV, the largest entries were 1.2, 1.2, 1.35 and 3.2 times those measured with infrared light (ZnO's by Zu et al., arXiv:2304.14532), and a smaller entry was far rougher."}, "notes": ["The response has local fields but no excitons, and keeps r²SCAN's own gap, which is about 1.1 eV on its k-mesh, though a mesh can miss the band edges.", "d is half of χ⁽²⁾, in Voigt's notation with x along a and z along c. Symmetry, and Kleinman's at low frequency, gives the entries that aren't listed, and all change sign in the inverted crystal.", "A powder's d is Kurtz and Perry's root mean square over orientations, which ignores phase matching. The largest d is a size, without its sign.", "Miller's ratio is the powder's d over the cube of the mean linear susceptibility."], "structure": {"cell": {"a": 5.755, "c": 21.16}, "sites": [["K", "3a", 0, 0, 0], ["K", "3a", 0, 0, 0.1935], ["K", "3a", 0, 0, 0.4054], ["Mn", "3a", 0, 0, 0.6066], ["Cr", "3a", 0, 0, 0.7921], ["O", "3a", 0, 0, 0.5316], ["O", "3a", 0, 0, 0.8696], ["O", "9b", 0.1547, 0.8453, 0.7653], ["O", "9b", 0.1821, 0.8179, 0.2984]], "relaxed_in": "r²SCAN", "starting_structure": "a calculated one from the Materials Project"}, "values": {"powder_d_pm_per_V": 33.3, "largest_d_with_pump_and_harmonic_polarised_alike_pm_per_V": 82.1, "light_polarised_for_that_d": "along c", "d_pm_per_V": {"d33": 82.1, "d31": -10.8, "d22": -0.97}, "refractive_indices_for_light_polarised": {"across c": 1.698, "along c": 1.841}, "miller_ratio_pm_per_V": 3.859}, "ground_state": {"method": "r²SCAN", "program": "dft", "energy_above_hull_meV_per_atom": 8, "magnetic_order": "none"}, "notes_on_the_results": {"notes": ["The remaining notes are on the crystal's structure and ground state.", "At its size, the gap in r²SCAN is typically 20 to 40% too narrow, by our tests, and can be under half the real one."]}, "run_times": {"this_property": ["r²SCAN DFPT Raman tensors and χ⁽²⁾ with their ground state (13 atoms, 4×4×4 k-mesh, further k-points of its own for the field's response): 74 s on 16 vCPUs (AMD EPYC)."]}}